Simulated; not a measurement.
{"formula": "HfTi3O8", "space_group": "P-1", "property": "quasiparticle band gap", "method": {"name": "G₀W₀ from r²SCAN with the DFT code's correction for the incomplete basis, without phonons or spin–orbit coupling, but for the values that name the coupling", "program": "The DFT code, with the basis correction from", "known_error": "In our tests on 28 compounds of Ti, V or Cr, G₀W₀ from r²SCAN with the basis correction and the self-energy's diagonal alone missed 9 measured band gaps by 0.3 eV on average (by 6% in the median) and by 0.9 at worst, and was too wide in 7 and too narrow in 2. It lay from 0.27 eV below to 2.61 eV above the 19 measured optical gaps, which excitons can lower, and differed from them by 32% in the median. Spin–orbit coupling was included in 24 of those tests."}, "notes": ["For the gap with spin–orbit coupling, each band edge is moved as the coupling moves it in r²SCAN.", "Excitons absorb light below this gap: by some tens of meV in a covalent semiconductor, by up to several tenths of an eV in an oxide, and by 1 to 4 eV where molecular ions or separate groups, such as NO₂⁻ or VO₄³⁻, hold them.", "Coordinates of k are in the reciprocal axes of the conventional cell."], "values": {"band_gap_eV": 3.96, "gap_type": "indirect", "valence_top_at": "Γ", "conduction_bottom_at": "zone-boundary point k = (0.5, −0.5, 0)", "least_direct_gap_eV": 4.04, "least_direct_gap_at": "near k = (0.4, 0.13, 0)", "numerical_error_eV": 0.25, "quasiparticle_weight_at_valence_top": 0.75, "quasiparticle_weight_at_conduction_bottom": 0.73, "gap_between_the_same_states_in_r²SCAN_eV": 2.88, "gap_between_the_same_states_with_bare_exchange_eV": 15.2, "band_gap_with_spin_orbit_eV": 3.96, "least_direct_gap_with_spin_orbit_eV": 4.04}, "structure": {"cell": {"a": 4.891, "b": 5.16, "c": 9.853, "alpha": 91.16, "beta": 90.99, "gamma": 99.23}, "sites": [["Hf", "2i", 0.2148, 0.2923, 0.228], ["Ti", "2i", 0.2172, 0.2761, 0.7245], ["Ti", "2i", 0.2349, 0.7904, 0.5234], ["Ti", "2i", 0.2372, 0.7901, 0.0265], ["O", "2i", 0.0377, 0.0412, 0.3764], ["O", "2i", 0.0461, 0.0427, 0.8702], ["O", "2i", 0.0598, 0.5562, 0.3781], ["O", "2i", 0.0687, 0.5327, 0.881], ["O", "2i", 0.4231, 0.6312, 0.6524], ["O", "2i", 0.4411, 0.1368, 0.5934], ["O", "2i", 0.4409, 0.6567, 0.1605], ["O", "2i", 0.4441, 0.1448, 0.0863]], "relaxed_in": "r²SCAN", "starting_structure": "an ordered model of a disordered alloy, made by putting other elements into a structure from the Materials Project or the Crystallography Open Database and relaxing it with the learned potential PET-OMat"}, "ground_state": {"method": "r²SCAN", "program": "dft", "energy_above_hull_meV_per_atom": 50, "band_gap_eV": 2.87, "band_gap_with_spin_orbit_eV": 2.87, "magnetic_order": "none"}, "notes_on_the_results": {"notes": ["On 32 k-points, with the screening and the empty bands cut off at 100 eV, G₀W₀'s gap is an unconverged 4.00 eV between the final edge states. Extrapolating the mesh, from 12 and 32 points, changes that by −0.01 eV. The DFT code's own correction for the incomplete basis, taken from two further runs on that finer mesh, one without it and one with it and with the program's own choice of bands and screening cutoff, changes it by −0.03 eV. The numerical error is about ±0.25 eV, mostly from the basis. The basis's share of that error isn't measured for this crystal, but is taken as 40% of the correction, and at least 0.25 eV.", "The compact d levels of Ti converge very slowly with the basis in GW, so where they form a band edge, the gap rests on the DFT code's correction for that basis, and may be off by a few tenths of an eV. Its accuracy isn't established for Ti, where the error may be larger.", "Spin–orbit coupling changes r²SCAN's gap by under 0.02 eV.", "As is usual, this G₀W₀ takes only the self-energy's diagonal, and linearises the quasiparticle equation. The weights Z are from the runs without the basis correction.", "The DFT code gives the quasiparticle levels and their correction for the basis, and our own scripts extrapolate them in k-points and interpolate them onto a denser mesh of k-points."]}, "run_times": {"this_property": ["G₀W₀@r²SCAN quasiparticle energies with their ground state (24 atoms, 12 k-points, 667 bands, 100 eV screening cutoff): 20 s on 16 vCPUs (AMD EPYC).", "G₀W₀@r²SCAN quasiparticle energies with their ground state (24 atoms, 32 k-points, 667 bands, 100 eV screening cutoff): 2.3 min on 60 vCPUs (Intel Xeon).", "r²SCAN single point with band energies (24 atoms, 40 k-points, bands at 14 k-points): 8 s on 16 vCPUs (AMD EPYC).", "r²SCAN single point with band energies (24 atoms, 40 k-points, bands at 1 k-point): 14 s on 4 vCPUs (AMD EPYC).", "G₀W₀@r²SCAN quasiparticle energies without the basis correction, with their ground state (24 atoms, 32 k-points, 667 bands, 100 eV screening cutoff): 6.8 min on 4 vCPUs (Intel Xeon).", "G₀W₀@r²SCAN quasiparticle energies with the basis correction, with their ground state (24 atoms, 32 k-points, 522 bands, 100 eV screening cutoff): 9.2 min on 4 vCPUs (Intel Xeon).", "r²SCAN+SOC single point with band energies (24 atoms, 40 k-points, with a search for the band edges over many further k-points): 19 s on 16 vCPUs (AMD EPYC).", "Together these used 3.6 vCPU-hours."]}}